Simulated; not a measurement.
{"formula": "C11H9BrN2O2", "space_group": "P-1", "property": "orbital make-up of the electronic states", "method": {"name": "r²SCAN+rVV10, with Löwdin's projections of the states", "program": "our DFT code", "known_error": "In our tests on 61 crystals, our DFT code and VASP agreed within 0.05 eV on a centre and 1 point on a share nine times in ten, but another choice of orbitals often changes a share by 10 to 60% of itself, and typically moves a centre by 0.1 eV, or by 0.3 for an early metal's d and 0.7 for a metal's p."}, "notes": ["Our DFT code projects the states on free atoms' orbitals, made orthogonal by Löwdin's method, and our own script averages over energy, so counts and shares are approximate.", "A shell's centre is the mean energy of the middle 80% of its filled states, over all its element's atoms, and its marks are the means around their 10% and 90% points. Its count includes its share of the bonds, so a formally empty shell has one too.", "Energies are from the valence-band top, and states are counted down to −12 eV. A shell may have gaps between its marks, so its centre is a mean and needn't be a level. Weight in a distant band can pull a mark far out, and the centre too.", "The shares of the highest filled and the lowest empty state are means over any states that are degenerate with them. Those within 0.3 eV can differ, since a flatter band nearby can outweigh that state.", "The rest of the states lies in shells that aren't named, such as most elements' outer s, or in no orbital, as between the atoms.", "These states are calculated without spin–orbit coupling, which would split Br 4p.", "The remaining notes are on the crystal's structure and ground state.", "In a crystal of molecules, the gap in r²SCAN+rVV10 was typically 35 to 45% narrower than by G₀W₀ in our tests."], "caution": "Some of these results are doubtful; see the notes after them.", "structure": {"cell": {"a": 5.205, "b": 10.125, "c": 11.05, "alpha": 70.28, "beta": 75.69, "gamma": 75.5}, "sites": [["C", "2i", 0.0008, 0.2071, 0.408], ["C", "2i", 0.0789, 0.5003, 0.7615], ["C", "2i", 0.0962, 0.4452, 0.3384], ["C", "2i", 0.1348, 0.3056, 0.4192], ["C", "2i", 0.2155, 0.9388, 0.1663], ["C", "2i", 0.2411, 0.0775, 0.0913], ["C", "2i", 0.3045, 0.2651, 0.5186], ["C", "2i", 0.354, 0.8652, 0.269], ["C", "2i", 0.4141, 0.1404, 0.1222], ["C", "2i", 0.4444, 0.9285, 0.7766], ["C", "2i", 0.4751, 0.0678, 0.7013], ["H", "2i", 0.0321, 0.5572, 0.1461], ["H", "2i", 0.0831, 0.8856, 0.1447], ["H", "2i", 0.1518, 0.5847, 0.7758], ["H", "2i", 0.1329, 0.134, 0.0112], ["H", "2i", 0.251, 0.4237, 0.731], ["H", "2i", 0.2263, 0.0627, 0.5863], ["H", "2i", 0.3231, 0.4868, 0.4226], ["H", "2i", 0.3117, 0.8764, 0.7546], ["H", "2i", 0.3275, 0.7582, 0.3251], ["O", "2i", 0.214, 0.5399, 0.3486], ["O", "2i", 0.4187, 0.3562, 0.527], ["N", "2i", 0.1079, 0.8766, 0.5983], ["N", "2i", 0.3272, 0.13, 0.5992], ["Br", "2i", 0.4665, 0.3286, 0.0208]], "relaxed_in": "r²SCAN+rVV10", "starting_structure": "a measured one from the Crystallography Open Database"}, "values": {"filled_shells": {"C 2p": {"electrons_per_atom": 2.7, "centre_eV": -5.12, "lower_mark_eV": -9.6, "upper_mark_eV": -1.1}, "H 1s": {"electrons_per_atom": 0.6, "centre_eV": -6.06, "lower_mark_eV": -10.1, "upper_mark_eV": -3.5}, "O 2p": {"electrons_per_atom": 4.6, "centre_eV": -4.55, "lower_mark_eV": -9.1, "upper_mark_eV": -1.2}, "N 2p": {"electrons_per_atom": 3.6, "centre_eV": -4.6, "lower_mark_eV": -9.8, "upper_mark_eV": -1.1}, "Br 4p": {"electrons_per_atom": 5.0, "centre_eV": -2.48, "lower_mark_eV": -5.6, "upper_mark_eV": -1.0}}, "shares_within_0.3_eV_of_the_valence_band_top_percent": {"C 2p": 67, "N 2p": 21, "O 2p": 7, "Br 4p": 4, "H 1s": 1, "the rest": 1}, "shares_within_0.3_eV_of_the_conduction_band_bottom_percent": {"C 2p": 69, "O 2p": 17, "N 2p": 5, "H 1s": 5, "the rest": 4}, "shares_of_the_highest_filled_state_percent": {"C 2p": 70, "N 2p": 19, "O 2p": 7, "Br 4p": 3, "H 1s": 1, "the rest": 1}, "shares_of_the_lowest_empty_state_percent": {"C 2p": 70, "O 2p": 15, "H 1s": 5, "N 2p": 5, "the rest": 5}}, "ground_state": {"method": "r²SCAN+rVV10", "program": "our DFT code", "energy_above_hull_meV_per_atom": 278, "magnetic_order": "none"}, "notes_on_the_results": {"notes": ["What a shell has below the lowest energy that is counted, as in the 2s bands of N, O and F, is left out, so its count can be short. That limit may run through a band here, so the marks and centres of H 1s may depend on it.", "The remaining notes are on the crystal's structure and ground state.", "Its volume ends 7% smaller than in the measured structure from which it began. The calculation leaves out thermal and zero-point expansion."]}, "run_times": {"this_property": ["Our DFT code, r²SCAN+rVV10 single point with density of states (50 atoms, 45 k-points, 432-point k-mesh for the density of states): 1.8 min on 16 vCPUs (AMD EPYC)."]}}